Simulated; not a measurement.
{"formula": "CaVO2(PO4)", "space_group": "P2_1/c", "property": "relaxed structure and formation energy", "method": {"name": "r²SCAN", "program": "dft", "known_error": "On oxides and halides in our tests, it missed measured formation enthalpies by 0.07 eV per atom and volumes by 1% on average. Its competing phases and elements may have used any of our builds. Put on one zero, their energies agreed within 0.13 meV per atom in nine of ten, but about one magnetic run in fifty ended in another state."}, "notes": ["A learned potential took the relaxation's first steps, and DFT finished it. No distortion of lower symmetry was looked for, except any that an order of spins or orbitals brings, so the crystal may be unstable against one.", "The hull is built from a list of measured and predicted phases of these elements, in the same method. Most of those were relaxed by a learned potential and then loosely by DFT, which in a few left the potential's cell as it was.", "In our tests the cohesive energies of 22 transition metals missed by 0.4 eV per atom on average, and a compound carries its elements' errors in proportion.", "A label such as O1 counts that element's sites, in the structure's order.", "The formation energy is relative to fcc Ca, bcc V, black P (measured enthalpies usually start from red P or else from white P, which lies higher) and O₂ molecules.", "Our list of phases has no other structure of this formula, so none was compared.", "In our tests on thirteen oxides of pentavalent V, the gap in r²SCAN was from 13% narrower than the measured one to 30% wider, and more often wider."], "values": {"formation_energy_eV_per_atom": -2.8, "energy_above_hull_meV_per_atom": 0, "cohesive_energy_eV_per_atom": 5.82, "band_gap_eV": 2.65, "gap_is_direct": false, "least_direct_gap_eV": 2.73, "density_g_per_cm3": 3.41, "volume_Å3_per_atom": 11.8, "magnetic_order": "none", "dimensions_of_bonding": 3, "is_polar": false, "nearest_neighbours_Å": {"P–O": 1.51, "V–O": 1.63, "Ca–O": 2.31}, "neighbours": {"Ca": "8 O at 2.31 to 2.87 Å", "V": "6 O (2 at 1.63 to 1.68 and 4 at 1.94 to 2.16 Å, the nearest two 108° apart) [VO₆ octahedron, uneven bonds, angles 76 to 108°]", "P": "4 O (1 at 1.51, 1 at 1.54 and 2 at 1.56 Å)", "O1": "1 V at 1.63 Å and 2 Ca at 2.42 and 2.71 Å", "O2": "1 P at 1.51 Å and 2 Ca at 2.31 and 2.42 Å", "O3 and O5": "1 P at 1.54 to 1.56 Å, 1 V at 1.96 to 2.14 Å (P–O–V 114 to 129°) and 1 Ca at 2.40 to 2.47 Å", "O4": "2 V at 1.68 and 2.16 Å (96° apart) and 1 Ca at 2.45 Å", "O6": "1 P at 1.56 Å, 1 V at 1.94 Å (P–O–V 125°) and 1 Ca at 2.87 Å"}, "shortest_distances_of_other_pairs_Å": {"V–V": 2.87, "Ca–V": 3.47, "Ca–Ca": 3.93}, "lowest_mixture_of_other_formulas": [{"formula": "Ca2P2O7", "space_group": "P4_1", "share_of_atoms": 0.611, "formation_energy_eV_per_atom": -3.003}, {"formula": "V2O5", "space_group": "P4/n", "share_of_atoms": 0.389, "formation_energy_eV_per_atom": -2.478, "structure_is_from": "our own calculations"}], "energy_above_that_mixture_meV_per_atom": -1}, "structure": {"cell": {"a": 5.366, "b": 9.492, "c": 8.367, "beta": 94.83}, "sites": [["Ca", "4e", 0.1161, 0.1888, 0.4443], ["V", "4e", 0.3349, 0.5951, 0.4102], ["P", "4e", 0.3377, 0.5954, 0.7911], ["O", "4e", 0.0673, 0.6494, 0.3258], ["O", "4e", 0.1207, 0.561, 0.8883], ["O", "4e", 0.2475, 0.6559, 0.6221], ["O", "4e", 0.3067, 0.077, 0.9541], ["O", "4e", 0.489, 0.2064, 0.6227], ["O", "4e", 0.4803, 0.0457, 0.2718]], "relaxed_in": "r²SCAN", "before_relaxation": {"source": "a guess, made by putting other elements into another crystal's structure, and relaxing or resizing it with learned potentials", "space_group": "P2_1/c", "cell": {"a": 5.395, "b": 9.517, "c": 8.397, "beta": 95.64}, "sites": [["Ca", "4e", 0.1024, 0.1908, 0.4524], ["V", "4e", 0.3362, 0.5969, 0.4104], ["P", "4e", 0.3449, 0.5942, 0.7911], ["O", "4e", 0.0667, 0.6555, 0.3248], ["O", "4e", 0.1295, 0.5574, 0.8847], ["O", "4e", 0.2568, 0.6569, 0.6233], ["O", "4e", 0.3033, 0.0753, 0.9574], ["O", "4e", 0.4852, 0.2054, 0.6201], ["O", "4e", 0.4923, 0.0441, 0.2717]]}}, "notes_on_the_results": {"notes": ["Through its 8 O, Ca shares edges with 1 Ca, 2 V and 1 P, and corners with 2 Ca, 3 V and 3 P. Through its 6 O, V shares edges with 2 Ca and 1 V, and corners with 3 Ca and 3 P. Through its 4 O, P shares an edge with 1 Ca, and corners with 3 Ca and 3 V.", "The V₂O₅ in the mixture lies 12 meV per atom below a measured form, which is in space group Pmmn (COD 2020756).", "The relaxed crystal is itself among the listed phases, one built by analogy with a form of SrVPO₆.", "No moments survive from a start with parallel spins.", "The band gap is indirect, from Γ to the zone-boundary point k = (0.5, 0, 0). The least direct gap lies at Γ. Here k is in the reciprocal axes of the conventional cell."]}, "run_times": {"relaxation_and_ground_state": ["The learned potential PET-OMat, first guess at the structure, which DFT may not use (36 atoms): 13 s on 4 vCPUs (Intel Xeon).", "r²SCAN single point, 2 runs (36 atoms): 12 s (24 k-points, spin-polarised) and 16 s (84 k-points) on 16 vCPUs (AMD EPYC).", "r²SCAN relaxation (36 atoms, 24 k-points, 8 steps): 15 s on 16 vCPUs (AMD EPYC).", "r²SCAN single point with band energies, 2 runs (36 atoms, 24 k-points): 9 s (bands at 20 k-points) and 20 s (bands at 67 k-points) on 16 vCPUs (AMD EPYC).", "Together these used 20 vCPU-minutes."]}}